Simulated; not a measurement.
{"formula": "Sr2MgBiSb", "space_group": "Cmc2_1", "property": "band gap", "method": {"name": "HSE06, without phonons or spin–orbit coupling, but for the values that name the coupling", "program": "dft", "known_error": "In our tests on 56 compounds of Tl, Pb or Bi, HSE06 without spin–orbit coupling missed the measured gap by 0.5 eV on average, and was usually too wide."}, "notes": ["The change that spin–orbit coupling makes to the gap is from HSE06 made self-consistent with it.", "In our tests on 16 gaps under 4 eV, HSE06 with the coupling was 0.2 eV narrower than measured on average, and it can be 1 eV narrower in an ionic crystal.", "Coordinates of k are in the reciprocal axes of the conventional cell."], "structure": {"cell": {"a": 4.822, "b": 18.128, "c": 7.845}, "sites": [["Sr", "4a", 0, 0.0262, 0], ["Sr", "4a", 0, 0.1993, 0.3149], ["Mg", "4a", 0, 0.4051, 0.1557], ["Bi", "4a", 0, 0.173, 0.7501], ["Sb", "4a", 0, 0.4371, 0.7875]], "relaxed_in": "r²SCAN+rVV10", "starting_structure": "a calculated one from the Open Quantum Materials Database"}, "values": {"band_gap_eV": 1.18, "gap_type": "indirect", "valence_top_at": "Γ", "conduction_bottom_at": "zone-boundary point k = (0, 1, 0)", "least_direct_gap_eV": 1.36, "least_direct_gap_at": "Γ", "band_gap_with_spin_orbit_eV": 0.79, "least_direct_gap_with_spin_orbit_eV": 0.99}, "ground_state": {"method": "r²SCAN+rVV10", "program": "dft", "energy_above_hull_meV_per_atom": 0, "band_gap_eV": 1.01, "band_gap_with_spin_orbit_eV": 0.67, "magnetic_order": "none"}, "run_times": {"this_property": ["HSE06 single point with band energies (10 atoms, 48 k-points, bands at 1 k-point): 54 s on 16 vCPUs (AMD EPYC).", "HSE06 single point (10 atoms, 36 k-points): 19 s on 16 vCPUs (AMD EPYC).", "HSE06+SOC single point (10 atoms, 36 k-points): 1.9 min on 16 vCPUs (AMD EPYC).", "Together these used 49 vCPU-minutes."]}}